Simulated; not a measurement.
{"formula": "Ni3B7O13Cl", "space_group": "F-43c", "property": "surface energy and band edges", "of": {"face": "(3 3 1)", "terminations": ["O (out of B2O2), with BOCl (out of B3O2Cl) at 0.46 Å, 2 B (out of B2O2) at 0.94 Å, NiO2 (out of Ni3O3) at 1.18 Å, BO2 (out of B2O2) at 1.34 Å, 2 O at 1.67 Å, B3O2Cl at 1.83 Å, half a plane of O at 2.13 Å and B2O2 at 2.29 Å beneath it as cut", "half a plane of O, with B (out of B2O2) at 0.64 Å, Ni2O (out of Ni3O3) at 0.91 Å, 2 O (out of B2O2) at 1.18 Å, 2 O at 1.34 Å, B2O (out of B3O2Cl) at 1.62 Å, 2 O at 1.77 Å, B2O (out of B2O2) at 2.08 Å and Ni3O3 at 2.27 Å beneath it as cut"]}, "method": {"name": "r²SCAN+U (U = 2.4 eV on Ni) on a slab", "program": "dft"}, "notes": ["The cut isn't flat, but goes round some atoms.", "The cut breaks 7.7 B–O (1.43 to 1.67 Å), 4.5 Ni–Cl (3.00 Å) and 4.5 Ni–O (2.01 Å) bonds per nm², for the two new faces together.", "The slab's two sides differ, so its energy and stress are their means, and any pair of numbers is in the order of the terminations.", "With a U, the d or f electrons at a face may have several states, and no other was sought.", "The slab is bare and stoichiometric. A learned potential (PET-OMat) chose its cut.", "The remaining notes are on the crystal's structure and ground state.", "In our tests on oxides of divalent Mn or Ni, the gap in r²SCAN with a U was mostly too narrow, by up to 1.8 eV.", "r²SCAN+U can choose the wrong magnetic order, or give one to a crystal that really has none."], "caution": "Some of these results are doubtful; see the notes after them.", "values": {"mean_surface_energy_J_per_m2": null, "ionisation_energy_eV": null, "electron_affinity_eV": null}, "structure": {"cell": {"a": 11.988}, "sites": [["Ni", "24c", 0, 0.25, 0.25], ["B", "24d", 0.25, 0, 0], ["B", "32e", 0.0805, 0.0805, 0.0805], ["O", "8a", 0, 0, 0], ["O", "96h", 0.0182, 0.0984, 0.1803], ["Cl", "8b", 0.25, 0.25, 0.25]], "relaxed_in": "r²SCAN+U (U = 2.4 eV on Ni)", "starting_structure": "a calculated one from the Materials Cloud three-dimensional crystals database, as copied in the data set Massive Atomic Diversity", "slab": {"atoms": 288, "thickness_A": 16.5, "surface_cell": {"a": 8.48, "b": 18.96, "gamma": 77.1}}}, "ground_state": {"method": "r²SCAN+U", "program": "dft", "energy_above_hull_meV_per_atom": 13, "magnetic_order": "antiferromagnetic"}, "notes_on_the_results": {"notes": ["As cut, the slab has an electric field inside, from a polar cut or from charge that passes between its sides, and it wasn't relaxed. Another termination of this face needn't have one. Such a field tilts a slab's levels, and makes its energy depend on its thickness. So its figures are unreliable, and none is given as a value.", "The remaining notes are on the crystal's structure and ground state.", "The crystal lies 13 meV per atom above another structure of this formula, in space group Pca2_1."], "on_the_method": {"known_error": "None applies, since it gives no value."}}, "run_times": {"this_property": ["The learned potential PET-OMat, first guess at the structure, which DFT may not use (48 atoms): 13 s on 4 vCPUs (AMD EPYC).", "The learned potential PET-OMat, screening and relaxations of candidate slabs, 8 runs: from 7 s (at most 96 atoms) to 12 min (at most 200 atoms, 4 faces) on 16 vCPUs, summing to 36 min.", "r²SCAN+U relaxation in a fixed cell, 10 runs (spin-polarised): from 2.1 min (48 atoms, 36 k-points, 8 steps) to 55 min (144 atoms, 25 k-points, cell with vacuum, 9 steps) on 16 vCPUs, summing to 1.9 h.", "r²SCAN+U relaxation in a fixed cell, 3 runs (spin-polarised): from 11 min (48 atoms, 504 k-points, 9 steps) to 1.7 h (240 atoms, 15 k-points, cell with vacuum, 15 steps) on 32 vCPUs (Intel Xeon), summing to 2.1 h.", "r²SCAN+U single point, 23 runs (spin-polarised): from 28 s (48 atoms, 36 k-points) to 72 min (288 atoms, 6 k-points, cell with vacuum) on 16 vCPUs, summing to 6.6 h.", "r²SCAN+U single point, 5 runs (spin-polarised, cell with vacuum): from 25 min (240 atoms, 28 k-points) to 2.3 h (288 atoms, 21 k-points) on 32 vCPUs (Intel Xeon), summing to 6.8 h.", "r²SCAN+U single point with band energies, 3 runs (spin-polarised): from 10 s (48 atoms, 16 k-points, bands at 1 k-point) to 37 min (144 atoms, 49 k-points, bands at 20 k-points, cell with vacuum) on 16 vCPUs, summing to 49 min.", "r²SCAN+U single point with band energies (240 atoms, 28 k-points, bands at 17 k-points, spin-polarised, cell with vacuum): 44 min on 32 vCPUs (Intel Xeon).", "HSE06 single point (48 atoms, 16 k-points, spin-polarised): 42 s on 16 vCPUs (AMD EPYC).", "Together these used 465 vCPU-hours.", "These runs were for 8 cuts of its faces together."]}}